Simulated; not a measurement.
{"formula": "CsLiZn2Cl6", "space_group": "C2/c", "property": "relaxed structure and formation energy", "method": {"name": "r²SCAN+rVV10", "program": "dft"}, "notes": ["The hull is built from a list of measured and predicted phases of these elements, in the same method. Most of those were relaxed by a learned potential and then loosely by DFT, which in a few left the potential's cell as it was.", "A label such as Cl1 counts that element's sites, in the structure's order.", "The formation energy is relative to bcc Cs, bcc Li, hcp Zn and Cl₂ molecules.", "Our list of phases has no other structure of this formula, so none was compared.", "The gap of a halide in r²SCAN+rVV10 is typically 25 to 35% too narrow, by our tests."], "caution": "Some of these results are doubtful; see the notes after them.", "values": {"formation_energy_eV_per_atom": -1.725, "energy_above_hull_meV_per_atom": 64, "cohesive_energy_eV_per_atom": 3.09, "band_gap_eV": 4.69, "gap_is_direct": true, "least_direct_gap_eV": 4.69, "density_g_per_cm3": 3.04, "volume_Å3_per_atom": 26.39, "magnetic_order": "none", "dimensions_of_bonding": 3, "is_polar": false, "nearest_neighbours_Å": {"Zn–Cl": 2.21, "Li–Cl": 2.27, "Cs–Cl": 3.5}, "neighbours": {"Cs": "10 Cl at 3.50 to 3.76 Å and 2 Li at 3.74 Å", "Li": "4 Cl (2 at 2.27 and 2 at 2.46 Å) [LiCl₄, with angles of 86, 99, 119 and 126°]", "Zn": "4 Cl at 2.21 to 2.34 Å [ZnCl₄ tetrahedron, angles 98 to 123°]", "Cl1": "1 Zn at 2.21 Å, 1 Li at 2.27 Å and 1 Cs at 3.50 Å", "Cl2": "1 Zn at 2.26 Å, 1 Li at 2.46 Å and 3 Cs (1 at 3.50, 1 at 3.64 and 1 at 3.76 Å)", "Cl3": "2 Zn at 2.32 and 2.34 Å (106° apart) and 1 Cs at 3.61 Å"}, "shortest_distances_of_other_pairs_Å": {"Zn–Zn": 3.71}, "lowest_mixture_of_other_formulas": [{"formula": "CsZn2Cl5", "space_group": "P31m", "share_of_atoms": 0.4, "formation_energy_eV_per_atom": -1.703, "structure_is_from": "our own calculations"}, {"formula": "Li2ZnCl4", "space_group": "Fd-3m", "share_of_atoms": 0.35, "formation_energy_eV_per_atom": -1.831, "structure_is_from": "the Materials Project"}, {"formula": "CsZnCl3", "space_group": "Pnma", "share_of_atoms": 0.25, "formation_energy_eV_per_atom": -1.867, "structure_is_from": "our own calculations"}], "energy_above_that_mixture_meV_per_atom": 64}, "structure": {"cell": {"a": 13.348, "b": 12.677, "c": 6.439, "beta": 104.36}, "sites": [["Cs", "4e", 0, 0.1228, 0.25], ["Li", "4e", 0, 0.7264, 0.25], ["Zn", "8f", 0.2161, 0.4272, 0.2435], ["Cl", "8f", 0.0665, 0.364, 0.0567], ["Cl", "8f", 0.1293, 0.1317, 0.7934], ["Cl", "8f", 0.222, 0.4033, 0.604]], "relaxed_in": "r²SCAN+rVV10", "before_relaxation": {"source": "a calculated one from the Alexandria database", "space_group": "C2/c", "cell": {"a": 13.216, "b": 14.554, "c": 7.179, "beta": 108.25}, "sites": [["Cs", "4e", 0, 0.1107, 0.25], ["Li", "4e", 0, 0.7638, 0.25], ["Zn", "8f", 0.1943, 0.4223, 0.1757], ["Cl", "8f", 0.0876, 0.301, 0.0562], ["Cl", "8f", 0.1273, 0.1077, 0.747], ["Cl", "8f", 0.1625, 0.4481, 0.4798]]}}, "notes_on_the_results": {"notes": ["DFT reaches this structure both by itself and after a learned potential has taken the relaxation's first steps. No distortion of lower symmetry was looked for, except any that an order of spins or orbitals brings, so the crystal may be unstable against one.", "The crystal's relaxation moved far from the starting structure.", "Through its 4 Cl, Li shares corners with 4 Zn. Through its 4 Cl, Zn shares corners with 2 Li and 2 Zn (Zn–Cl–Zn 106°). That count leaves out Cs.", "No moments survive from a start with parallel spins.", "The band gap is direct, at Γ."], "on_the_method": {"known_error": "On compounds with a large volume per atom in our tests, it missed measured formation enthalpies by 0.06 eV per atom and volumes by 1.7% on average. Its competing phases and elements may have used any of our builds. Put on one zero, their energies agreed within 0.13 meV per atom in nine of ten, but about one magnetic run in fifty ended in another state."}}, "run_times": {"relaxation_and_ground_state": ["The learned potential PET-MAD, first guess at the structure, which DFT may not use (20 atoms): 10 s on 4 vCPUs (AMD EPYC).", "r²SCAN+rVV10 single point, 3 runs (20 atoms): from 10 s (75 k-points) to 16 s (24 k-points, spin-polarised) on 16 vCPUs (Intel Xeon), summing to 39 s.", "r²SCAN+rVV10 relaxation, 4 runs (20 atoms): from 8 s (12 k-points, 2 steps) to 30 s (12 k-points, 10 steps) on 16 vCPUs (Intel Xeon), summing to 73 s.", "r²SCAN+rVV10 single point with band energies, 2 runs (20 atoms, 24 k-points): 7 s (bands at 5 k-points) and 23 s (bands at 49 k-points) on 16 vCPUs (Intel Xeon).", "Together these used 39 vCPU-minutes."]}}